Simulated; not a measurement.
{"formula": "MgVRh", "space_group": "I4/mmm", "property": "plasma frequency and Fermi velocity", "method": {"name": "r²SCAN", "program": "The DFT code and BoltzTraP2 26.3.1", "known_error": "In our tests on 28 metals, its plasma frequencies missed the measured ones by 13% in the median and were mostly too high, most of all in the magnets Fe and FeSn, at 1.7 and 2.6 times the measured."}, "notes": ["BoltzTraP2 interpolated the bands from 9141 irreducible k-points. The sums over the Fermi surface are at 300 K, without spin–orbit coupling. The plasma frequency is Drude's, unscreened. All electrons are taken to have one mean free path λ, which isn't calculated. Correlations that make electrons heavier are left out."], "caution": "The crystal's structure or ground state is in some doubt; see the notes after the results.", "structure": {"cell": {"a": 2.948, "c": 22.737}, "sites": [["Mg", "4e", 0, 0, 0.0727], ["V", "4e", 0, 0, 0.2149], ["Rh", "4e", 0, 0, 0.3479]], "relaxed_in": "r²SCAN", "starting_structure": "a calculated one from the Alexandria database"}, "values": {"plasma_frequency_eV": 2.89, "rms_fermi_velocity_1e5_m_per_s": 3.5, "resistivity_times_mean_free_path_1e-16_ohm_m2": 25.4, "lowest_plasma_frequency_eV": 1.55, "highest_plasma_frequency_eV": 3.37, "resistivity_times_mean_free_path_along_best_axis_1e-16_ohm_m2": 19.7, "resistivity_times_mean_free_path_along_worst_axis_1e-16_ohm_m2": 60.5}, "ground_state": {"method": "r²SCAN", "program": "dft", "energy_above_hull_meV_per_atom": 55, "magnetic_order": "none"}, "notes_on_the_results": {"notes": ["The plasma frequency is 3.37 eV in the ab plane and 1.55 along c, with a root mean square of 2.89. On their own k-mesh, these sums have 0.43 states per eV and atom at the Fermi level.", "The resistivity times λ is 19.7 × 10⁻¹⁶ Ω m² in the ab plane and 60.5 along c, with a harmonic mean of 25.4.", "The remaining notes are on the crystal's structure and ground state.", "Another structure of this formula, one built by analogy with a form of LiVRh, in space group P4/nmm, lies 54 meV per atom below the crystal."]}, "run_times": {"this_property": ["r²SCAN single point with band energies, 7 runs (6 atoms, 484 k-points): from 18 s (bands at 92 k-points) to 43 s (bands at 320 k-points) on 4 vCPUs (Intel Xeon), summing to 3.7 min.", "r²SCAN single point with band energies, 9 runs (6 atoms, 484 k-points): from 6 s (bands at 513 k-points) to 29 s (bands at 1,829 k-points) on 16 vCPUs, summing to 2.3 min.", "BoltzTraP2, band interpolation and Boltzmann transport, 4 runs (6 atoms, 7 bands): from 5 s (513 irreducible k-points) to 13 s (1,300 irreducible k-points) on 4 vCPUs (AMD EPYC), summing to 32 s.", "BoltzTraP2, band interpolation and Boltzmann transport, 2 runs (6 atoms, 7 bands): 61 s (3,582 irreducible k-points) and 7.9 min (9,141 irreducible k-points) on 32 vCPUs (AMD EPYC).", "Together these used 5.6 vCPU-hours."]}}